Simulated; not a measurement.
{"formula": "Am4Pd3Au", "space_group": "Pmm2", "property": "Bader charges", "method": {"name": "r²SCAN, with Bader's analysis of the density", "program": "our DFT code", "known_error": "In our tests on over 100 crystals, our DFT code's and VASP's mean charges of an element differed by 0.01 e in the median, and by about 0.3 e at most, in perchlorates, where our DFT code's match a calculation with all the electrons."}, "notes": ["Sites are numbered by element in the order of the structure's list, and are given only where an element's atoms differ by 0.05 e or more.", "A Bader charge is not an oxidation state: in a salt it's usually smaller, and in an alloy it also counts how the atoms share the space.", "Our own script averages the atoms' charges, and gives any maximum of the density on a bond between two like atoms of a non-metal or metalloid to those atoms.", "Electrons between the atoms, as in an electride, count as an atom's unless the density has a maximum there.", "The values leave out spin–orbit coupling.", "The remaining notes are on the crystal's structure and ground state.", "One compound that might be among its lowest competing phases, Am₁₀Pd₂₁ (structure by analogy, space group C2/m, with 62 atoms in its primitive cell), went uncalculated, so the energy above the hull may be too low.", "Nearly all the compounds of Am from which the hull is built are copies of like elements' compounds, so a missing competing phase is likelier than usual.", "A partly filled 5f shell has several states in r²SCAN, and a calculation can end in one that is up to 0.1 eV per atom above the lowest, with another gap and another ranking of the magnetic orders. In our tests, r²SCAN's volumes for metals with moments on americium ran from 4 to 15% too large. In our tests against measurement, r²SCAN bound trivalent americium too weakly, by about 0.8 eV for each Am atom, and tetravalent by 0.4. So it can make americium divalent where it really isn't.", "The ground state's moments on americium are the spins alone, without the orbital moments that spin–orbit coupling brings. In trivalent americium, the usual kind, the orbital moment cancels the spin, so americium may really have no moment.", "DFT can miss strong correlation in the 5f bands of americium, so the real states at the Fermi level may be quite different.", "r²SCAN can give a metal moments that are too large, or that the real one lacks, and can choose the wrong order."], "caution": "The crystal's structure or ground state is in some doubt; see the notes after the results.", "structure": {"cell": {"a": 4.04, "b": 4.398, "c": 11.067}, "sites": [["Am", "1a", 0, 0, 0], ["Am", "1b", 0, 0.5, 0.2912], ["Am", "1c", 0.5, 0, 0.5051], ["Am", "1d", 0.5, 0.5, 0.781], ["Pd", "1a", 0, 0, 0.7252], ["Pd", "1b", 0, 0.5, 0.5645], ["Pd", "1c", 0.5, 0, 0.2285], ["Au", "1d", 0.5, 0.5, 0.0669]], "relaxed_in": "r²SCAN", "starting_structure": "a guess, made by putting other elements into another crystal's structure, with its cell estimated from like compounds, by learned potentials and a fit to DFT's volumes"}, "values": {"mean_charges_e": {"Am": 1.11, "Pd": -1.09, "Au": -1.17}, "charges_of_unlike_sites_e": {"Am1": 1.15, "Am2": 1.1, "Am3": 1.09, "Am4": 1.11, "Pd1": -1.11, "Pd2": -1.12, "Pd3": -1.04}, "mean_basin_volumes_Å3": {"Am": 23.7, "Pd": 24.9, "Au": 27.2}}, "ground_state": {"method": "r²SCAN", "program": "our DFT code", "energy_above_hull_meV_per_atom": 0, "magnetic_order": "ferromagnetic"}, "notes_on_the_results": {"notes": ["The remaining notes are on the crystal's structure and ground state.", "Spin–orbit coupling takes the ground state's density of states at the Fermi level from 0.61 to 1.22 per eV per atom. So large a change may come from a sharp peak, and is then unreliable."]}, "run_times": {"this_property": ["Our DFT code, r²SCAN single point with Bader charges (8 atoms, 432 k-points, spin-polarised): 2.3 min on 16 vCPUs (Intel Xeon)."]}}